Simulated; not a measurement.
{"formula": "C10H4F4O2", "space_group": "P-1", "property": "Bader charges", "method": {"name": "r²SCAN+rVV10, with Bader's analysis of an all-electron density by linearised augmented plane waves (LAPW), on the structure that was relaxed by PAW", "program": "dft", "known_error": "We give no figure for the error by LAPW, which is used since the crystal has a C–C bond under 1.3 Å. How the electrons of a short C–C bond, triple or double, are divided between its two carbons is sensitive to the method and the basis, so those carbons' own charges are less sure than an element's mean."}, "notes": ["Sites are numbered by element in the order of the structure's list, and are given only where an element's atoms differ by 0.05 e or more.", "A Bader charge is not an oxidation state: in a salt it's usually smaller, and in an alloy it also counts how the atoms share the space.", "Our own script averages the atoms' charges, and gives any maximum of the density on a bond between two like atoms of a non-metal or metalloid to those atoms.", "The remaining notes are on the crystal's structure and ground state.", "In a crystal of molecules, the gap in r²SCAN+rVV10 was typically 35 to 45% narrower than by G₀W₀ in our tests."], "values": {"mean_charges_e": {"C": 0.33, "H": 0.42, "O": -1.14, "F": -0.67}, "charges_of_unlike_sites_e": {"C1": 0.64, "C2": 0.64, "C3": -0.02, "C4": 0.66, "C5": 0.65, "C6": 0.59, "C7": 0.6, "C8": -0.2, "C9": -0.29, "C10": -0.24, "C11": 0.02, "C12": -0.03, "C13": 0.67, "C14": 0.61, "C15": 0.6, "H1": 0.18, "H2": 0.64, "H3": 0.66, "H4": 0.2, "H5": 0.21, "H6": 0.64}, "mean_basin_volumes_Å3": {"C": 10.8, "H": 3.7, "O": 16.1, "F": 15.5}}, "structure": {"cell": {"a": 8.728, "b": 9.002, "c": 9.497, "alpha": 93.39, "beta": 99.51, "gamma": 114.38}, "sites": [["C", "2i", 0.028, 0.5004, 0.1496], ["C", "2i", 0.031, 0.0454, 0.8654], ["C", "2i", 0.0276, 0.7659, 0.5002], ["C", "2i", 0.1542, 0.5931, 0.9335], ["C", "2i", 0.1539, 0.0502, 0.1248], ["C", "2i", 0.1622, 0.577, 0.0907], ["C", "2i", 0.1647, 0.0895, 0.9744], ["C", "2i", 0.1801, 0.8356, 0.5441], ["C", "2i", 0.2302, 0.2029, 0.2266], ["C", "2i", 0.2657, 0.5294, 0.8792], ["C", "2i", 0.2893, 0.3302, 0.3068], ["C", "2i", 0.3589, 0.4753, 0.8402], ["C", "2i", 0.3668, 0.9174, 0.591], ["C", "2i", 0.434, 0.0954, 0.5679], ["C", "2i", 0.4465, 0.8321, 0.507], ["H", "2i", 0.1075, 0.2944, 0.5409], ["H", "2i", 0.2335, 0.8823, 0.0754], ["H", "2i", 0.2767, 0.7999, 0.8472], ["H", "2i", 0.3406, 0.4439, 0.377], ["H", "2i", 0.4423, 0.4266, 0.8086], ["H", "2i", 0.4654, 0.0496, 0.2268], ["O", "2i", 0.2082, 0.7645, 0.9224], ["O", "2i", 0.2498, 0.9565, 0.1633], ["O", "2i", 0.4082, 0.9067, 0.7413], ["F", "2i", 0.047, 0.4953, 0.2906], ["F", "2i", 0.0531, 0.0811, 0.7346], ["F", "2i", 0.3211, 0.6546, 0.1726], ["F", "2i", 0.3255, 0.1671, 0.9554], ["F", "2i", 0.3672, 0.1818, 0.6344], ["F", "2i", 0.3905, 0.6714, 0.5171]], "relaxed_in": "r²SCAN+rVV10", "starting_structure": "a measured one from the Crystallography Open Database"}, "ground_state": {"method": "r²SCAN+rVV10", "program": "dft", "energy_above_hull_meV_per_atom": 611, "magnetic_order": "none"}, "notes_on_the_results": {"notes": ["The DFT code warned that the density is so flat near the carbons of a short C–C bond that a maximum could easily appear or vanish there, and that even a small error or strain could then change such an atom's charge by over 1 e.", "The remaining notes are on the crystal's structure and ground state.", "Its volume ends 6% smaller than in the measured structure from which it began. The calculation leaves out thermal and zero-point expansion."]}, "run_times": {"this_property": ["r²SCAN+rVV10 all-electron LAPW single point with Bader charges (60 atoms, 64 k-points): 15 min on 16 vCPUs (Intel Xeon)."]}}